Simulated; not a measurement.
{"material": "LuSi on ZnO(000-1)", "family": "contacts to zinc oxide and gallium oxide", "design": {"semiconductor": "ZnO", "face": "(000-1)", "contact": "LuSi"}, "name": "LuSi on ZnO(000-1)", "semiconductor": "ZnO", "semiconductor_face": "(000-1)", "contact": "LuSi", "contact_structure": "CrB type", "contact_space_group": "Cmcm", "spin": "none, so any magnetic order is left out", "terminating_element": null, "segregated_element": null, "method": "Periodic cells of alternating semiconductor and contact, each with two interfaces and its own orientation of the contact, which takes the strain. The learned potential PET-MAD chose each cell's endings and arrangement. Our DFT code then relaxed all but the semiconductor's middle in r²SCAN (PAW, 480 eV). That build's own runs of the bulk crystals set its energies and levels against tables of the crystals' lattices, energies of formation and HSE06 band edges. A barrier joins r²SCAN's Fermi level to the bulk's HSE06 band edges through the electrostatic potential in that middle, with spin–orbit coupling in the valence edge. It is the named face's, and the interface energy is the mean of that face's and the opposite one's. The interface energy is against the bulk semiconductor and the strained contact, whose strain energy is the learned potential's, at the chemical potentials given, which are in the middle of any range that is left free, and against the pure element for any added atoms. That with no reservoir has each cell at the potentials that favour it least, of those that the two crystals allow. A relaxation has settled once its forces are under 0.12 eV/Å and the next step promises under 0.03 eV, or once they are under 0.35 eV/Å and two steps have gained under 0.03 eV.", "check_against_measurements": {"summary": "This method failed its comparison with measurements on such contacts. Against published electron barriers of 28 contacts on ZnO and β-Ga₂O₃, it was 0.57 eV off (root mean square), and 0.28 eV too low on average. The difference between two contacts was 0.75 eV off, which is worse than the 0.25 eV of predicting none, as it makes barriers vary with the metal far more than measured ones do. Compounds and interface energies are unchecked. That comparison came before the search was made to favour stoichiometric faces, and a rerun of most of its cases was still worse than predicting none. The calculated gaps of ZnO and β-Ga₂O₃ are only 2.50 and 4.19 eV, against a measured 3.35 (as quoted in Allen's thesis, University of Canterbury, 2008) and 4.88 (as quoted by Mock et al., Physical Review B 96, 245205, 2017), so hole barriers are probably too low. So these values are this method's, and aren't known to be a real contact's.", "properties": {}}, "notes": ["on this polar face the barrier is rough, as the potential's slope in the semiconductor's middle is followed in a straight line to the face", "the 4f electrons of Lu are held in the core, as for a trivalent atom", "every interface is clean and at 0 K; the search lets the outer 3 to 4 Å of each crystal mix, which for a reactive metal can take up most or all of the contact, as that may be only 11 Å thick", "the search is short and can miss the lowest arrangement, and the barriers have no image lowering or band bending", "the k-mesh is shifted to leave out the zone's centre, so states at a band's very edge aren't sampled; a negative barrier means that the Fermi level lies in the band, and its size is rough", "VASP supplied the band edges' small steps from the k-mesh to the true extrema, and the spin–orbit shift", "in choosing the cells, any more or less O than a stoichiometric face has was priced at whichever end of the semiconductor's range of chemical potentials favours it least", "the search could add or remove outer atoms, so the element that meets the contact needn't be the one that usually ends this face"], "caution": "Some of these results are doubtful; see the notes after them.", "electron_barrier_eV": null, "hole_barrier_eV": null, "hse06_band_gap_eV": 2.5, "interface_energy_J_per_m2": -6.41, "interface_energy_with_no_reservoir_J_per_m2": -3.19, "values_are": "means over the cells", "cells_without_a_result": 0, "barrier_standard_error_eV": null, "barrier_standard_error_is": null, "chemical_potentials_against_the_elements_eV": {"Zn": -1.64, "O": -1.64, "Lu": -0.85, "Si": -0.85}, "cells": [{"contact_face": "(010)", "contact_strains_percent": [4.1, -6.6], "area_angstrom2": 45.4, "formula": "Lu20O47Si12Zn40", "electron_barrier_eV": null, "hole_barrier_eV": null, "interface_energy_J_per_m2": -6.41, "rough_electron_barrier_at_the_opposite_face_eV": null, "depth_of_the_deepest_atom_whose_bonding_differs_from_the_bulks_angstrom": 5.9, "k_mesh": [6, 4, 1], "largest_force_eV_per_angstrom": 0.108, "relaxation_settled": true, "thickest_mixed_layer_angstrom": 3.2, "contact_atoms": 32, "contact_atoms_over_3.6_angstrom_from_the_semiconductors": 12, "structure_from_the_learned_potential": {"lattice_angstrom": [[4.858, 2.805, 0.0], [-6.478, 5.61, 0.0], [1.949, -0.117, 37.654]], "species": ["Si", "Si", "Si", "Lu", "Lu", "Lu", "O", "O", "O", "O", "O", "O", "Lu", "Lu", "Lu", "O", "O", "Lu", "Lu", "O", "O", "Zn", "Zn", "Zn", "Zn", "Zn", "Zn", "Zn", "Zn", "Zn", "Zn", "O", "O", "O", "O", "O", "Zn", "Zn", "Zn", "Zn", "Zn", "O", "O", "O", "O", "O", "Zn", "Zn", "Zn", "Zn", "Zn", "O", "O", "O", "O", "O", "Zn", "Zn", "Zn", "Zn", "Zn", "O", "O", "O", "O", "O", "Zn", "Zn", "Zn", "Zn", "Zn", "O", "O", "O", "O", "O", "Zn", "Zn", "Zn", "Zn", "Zn", "O", "O", "O", "O", "O", "Zn", "Zn", "Zn", "Zn", "Zn", "O", "Lu", "Lu", "Lu", "O", "O", "O", "O", "O", "O", "Lu", "Lu", "Lu", "Si", "Si", "Si", "Si", "Si", "Si", "Lu", "Lu", "Lu", "Lu", "Lu", "Lu", "Si", "Si", "Si"], "cartesian_positions_angstrom": [[-3.208, 5.564, -15.041], [0.4, 4.484, -14.996], [-0.814, 0.91, -14.945], [-0.782, 6.979, -14.168], [-2.15, 3.226, -13.483], [1.752, 2.178, -13.482], [-5.391, 5.836, -12.853], [0.695, 6.435, -12.746], [2.497, 4.622, -11.833], [0.416, 2.656, -11.829], [3.061, 1.786, -11.681], [-1.779, 4.529, -11.665], [-0.518, 0.676, -11.533], [0.32, 4.812, -11.48], [-3.82, 5.268, -11.364], [-5.375, 6.047, -10.063], [-3.907, 3.532, -10.011], [-1.833, 3.058, -9.86], [1.749, 2.47, -9.868], [3.394, 3.809, -9.482], [0.151, 3.809, -9.453], [4.8, 2.972, -8.373], [0.118, 5.442, -8.337], [-2.134, 6.252, -7.751], [-2.996, 4.011, -7.298], [-4.507, 6.618, -7.291], [-3.214, 5.629, -5.383], [-1.59, 2.761, -5.617], [-0.019, 5.605, -5.722], [-0.025, -0.008, -5.725], [1.591, 2.863, -5.613], [1.572, 0.958, -4.897], [-3.247, 3.7, -4.892], [-1.564, 6.582, -4.917], [3.241, 3.724, -4.966], [-0.018, 3.758, -4.965], [1.619, 0.935, -2.929], [-3.239, 3.74, -2.929], [-1.619, 6.545, -2.929], [3.239, 3.74, -2.929], [0.0, 3.74, -2.929], [-3.239, 5.61, -2.296], [-1.619, 2.805, -2.296], [0.0, 5.61, -2.296], [0.0, 0.0, -2.296], [1.619, 2.805, -2.296], [-3.239, 5.61, -0.316], [-1.619, 2.805, -0.316], [0.0, 5.61, -0.316], [0.0, 0.0, -0.316], [1.619, 2.805, -0.316], [1.619, 0.935, 0.316], [-3.239, 3.74, 0.316], [-1.619, 6.545, 0.316], [3.239, 3.74, 0.316], [0.0, 3.74, 0.316], [1.619, 0.935, 2.296], [-3.239, 3.74, 2.296], [-1.619, 6.545, 2.296], [3.239, 3.74, 2.296], [0.0, 3.74, 2.296], [-3.239, 5.61, 2.929], [-1.619, 2.805, 2.929], [0.0, 5.61, 2.929], [0.0, 0.0, 2.929], [1.619, 2.805, 2.929], [-3.24, 5.606, 4.886], [-1.612, 2.788, 4.903], [-0.006, 5.59, 4.895], [-0.022, 0.005, 4.9], [1.628, 2.822, 4.905], [1.615, 0.936, 5.506], [-3.241, 3.734, 5.515], [-1.62, 6.543, 5.522], [3.238, 3.742, 5.606], [-0.003, 3.73, 5.564], [-4.854, 6.534, 7.446], [-3.266, 3.746, 7.457], [-1.611, 6.525, 7.471], [-0.011, 3.703, 7.534], [3.24, 3.747, 7.595], [0.0, 5.588, 8.127], [-3.238, 5.618, 8.127], [-1.59, 8.396, 8.149], [1.615, 2.773, 8.158], [-1.666, 2.831, 8.196], [1.491, 2.343, 10.075], [-1.978, 3.392, 10.071], [0.196, 5.658, 10.089], [-6.141, 5.283, 10.09], [-3.208, 5.916, 10.111], [-0.028, 3.62, 10.621], [3.723, 2.089, 12.666], [-3.827, 4.039, 12.683], [-0.037, 3.108, 12.696], [-0.603, 1.189, 13.502], [0.515, 4.969, 13.584], [-3.3, 5.878, 13.606], [1.851, 2.606, 13.616], [-1.937, 3.565, 13.616], [-0.87, 7.273, 13.623], [2.404, 4.483, 14.713], [1.271, 0.739, 14.724], [-1.388, 5.42, 14.755], [-0.052, 3.072, 16.254], [3.73, 2.136, 16.262], [-3.822, 4.025, 16.264], [-1.937, 3.55, 17.643], [1.834, 2.604, 17.635], [-0.852, 7.294, 17.641], [0.498, 4.949, 18.276], [-0.597, 1.203, 18.291], [-3.273, 5.888, 18.317], [-1.926, 3.55, 20.571], [1.806, 2.568, 20.555], [-0.841, 7.31, 20.549], [0.52, 4.929, 21.159], [-0.641, 1.187, 21.205], [-3.269, 5.922, 21.291]]}, "structure_relaxed_in_r2scan": {"lattice_angstrom": [[4.858, 2.805, 0.0], [-6.478, 5.61, 0.0], [1.853, -0.067, 37.821]], "species": ["Si", "Si", "Si", "Lu", "Lu", "Lu", "O", "O", "O", "O", "O", "O", "Lu", "Lu", "Lu", "O", "O", "Lu", "Lu", "O", "O", "Zn", "Zn", "Zn", "Zn", "Zn", "Zn", "Zn", "Zn", "Zn", "Zn", "O", "O", "O", "O", "O", "Zn", "Zn", "Zn", "Zn", "Zn", "O", "O", "O", "O", "O", "Zn", "Zn", "Zn", "Zn", "Zn", "O", "O", "O", "O", "O", "Zn", "Zn", "Zn", "Zn", "Zn", "O", "O", "O", "O", "O", "Zn", "Zn", "Zn", "Zn", "Zn", "O", "O", "O", "O", "O", "Zn", "Zn", "Zn", "Zn", "Zn", "O", "O", "O", "O", "O", "Zn", "Zn", "Zn", "Zn", "Zn", "O", "Lu", "Lu", "Lu", "O", "O", "O", "O", "O", "O", "Lu", "Lu", "Lu", "Si", "Si", "Si", "Si", "Si", "Si", "Lu", "Lu", "Lu", "Lu", "Lu", "Lu", "Si", "Si", "Si"], "cartesian_positions_angstrom": [[-3.108, 5.586, -15.108], [0.427, 4.532, -15.208], [-0.736, 0.926, -15.153], [-0.637, 7.038, -14.211], [-2.066, 3.17, -13.376], [1.686, 2.256, -13.397], [-5.416, 5.839, -12.834], [0.702, 6.394, -12.734], [2.247, 4.19, -12.38], [-0.09, 2.661, -12.323], [2.932, 1.781, -11.565], [-1.843, 4.446, -11.526], [-0.628, 0.69, -11.589], [0.295, 4.705, -11.531], [-3.895, 5.226, -11.352], [-5.487, 6.079, -10.109], [-3.939, 3.429, -10.056], [-1.866, 3.217, -9.597], [1.86, 2.363, -9.616], [3.288, 3.956, -9.628], [0.229, 3.668, -9.574], [4.754, 2.915, -8.444], [0.049, 5.448, -8.407], [-2.297, 6.162, -7.972], [-3.148, 3.994, -7.18], [-4.609, 6.494, -7.184], [-3.182, 5.653, -5.369], [-1.585, 2.774, -5.582], [-0.058, 5.588, -5.751], [-0.054, -0.04, -5.756], [1.602, 2.854, -5.601], [1.569, 0.956, -4.886], [-3.242, 3.698, -4.885], [-1.551, 6.587, -4.887], [3.248, 3.727, -4.964], [-0.008, 3.761, -4.956], [1.619, 0.935, -2.929], [-3.239, 3.74, -2.929], [-1.619, 6.545, -2.929], [3.239, 3.74, -2.929], [0.0, 3.74, -2.929], [-3.239, 5.61, -2.296], [-1.619, 2.805, -2.296], [0.0, 5.61, -2.296], [0.0, 0.0, -2.296], [1.619, 2.805, -2.296], [-3.239, 5.61, -0.316], [-1.619, 2.805, -0.316], [0.0, 5.61, -0.316], [0.0, 0.0, -0.316], [1.619, 2.805, -0.316], [1.619, 0.935, 0.316], [-3.239, 3.74, 0.316], [-1.619, 6.545, 0.316], [3.239, 3.74, 0.316], [0.0, 3.74, 0.316], [1.619, 0.935, 2.296], [-3.239, 3.74, 2.296], [-1.619, 6.545, 2.296], [3.239, 3.74, 2.296], [0.0, 3.74, 2.296], [-3.239, 5.61, 2.929], [-1.619, 2.805, 2.929], [0.0, 5.61, 2.929], [0.0, 0.0, 2.929], [1.619, 2.805, 2.929], [-3.227, 5.586, 4.895], [-1.601, 2.774, 4.91], [0.018, 5.567, 4.902], [0.02, -0.03, 4.898], [1.638, 2.788, 4.906], [1.634, 0.913, 5.534], [-3.228, 3.718, 5.526], [-1.602, 6.512, 5.528], [3.266, 3.706, 5.55], [0.017, 3.705, 5.555], [-4.832, 6.517, 7.497], [-3.231, 3.713, 7.49], [-1.584, 6.463, 7.488], [0.025, 3.654, 7.541], [3.311, 3.673, 7.524], [0.028, 5.536, 8.129], [-3.214, 5.582, 8.145], [-1.542, 8.329, 8.157], [1.67, 2.759, 8.155], [-1.623, 2.749, 8.109], [2.017, 2.979, 10.096], [-1.9, 2.783, 10.072], [0.369, 5.454, 10.07], [-6.161, 5.126, 10.087], [-3.401, 5.841, 10.111], [-0.135, 3.525, 10.598], [3.65, 2.218, 12.649], [-3.916, 4.166, 12.647], [-0.108, 3.195, 12.679], [-0.667, 1.294, 13.503], [0.43, 5.078, 13.511], [-3.367, 5.989, 13.574], [1.78, 2.706, 13.585], [-2.019, 3.67, 13.55], [-0.936, 7.386, 13.598], [2.315, 4.594, 14.612], [1.211, 0.844, 14.664], [-1.464, 5.52, 14.651], [-0.115, 3.178, 16.229], [3.673, 2.228, 16.247], [-3.882, 4.116, 16.251], [-1.995, 3.646, 17.674], [1.777, 2.693, 17.624], [-0.907, 7.382, 17.655], [0.436, 5.041, 18.272], [-0.643, 1.298, 18.271], [-3.341, 5.977, 18.322], [-1.961, 3.645, 20.591], [1.743, 2.655, 20.544], [-0.859, 7.382, 20.572], [0.475, 5.033, 21.153], [-0.682, 1.25, 21.158], [-3.306, 6.009, 21.302]]}}], "notes_on_the_results": {"why_null": "Values of electron_barrier_eV, hole_barrier_eV, barrier_standard_error_eV, barrier_standard_error_is and rough_electron_barrier_at_the_opposite_face_eV that aren't known to be sound are left out.", "notes": ["in cell 1 one or more of the contact's atoms have at least four O neighbours, as in their oxide, which the mixed layer's thickness can miss; the barrier is that of this reacted interface", "in cell 1 the two interfaces together hold much more O than the semiconductor's formula gives, as the search could add and remove atoms; a real contact with less O to draw on could have another barrier", "in its cell the two crystals have mixed, so the interface isn't abrupt: the barrier there is that of the mixed layer found, and not of the contact's own crystal and face, and the interface energy includes the heat of that reaction, as far as this thin cell and short search let it go", "the search could add or remove atoms at the chemical potentials given, as if from a reservoir, and the interface energy includes what that gained; had the two crystals been their only source, with pure elements left over, the same cells would give −3.19 J/m², or less if those elements reacted in turn", "the bulk lattices, and any relaxation that isn't's, with its printed forces, are from older builds, which hold a lanthanide's 4f shell in the core by other PAW files: pslibrary's, with an added f projector"]}, "run_times": ["structure search with the learned potential PET-MAD, 4 runs (114 to 165 atoms): 534 to 760 s each on 16 vCPUs (AMD EPYC).", "r²SCAN relaxation in our DFT code (119 atoms): 679 s on 16 vCPUs (AMD EPYC).", "r²SCAN single point of a contact's cell in our DFT code (119 atoms): 282 s on 16 vCPUs (Intel Xeon).", "r²SCAN single point of the bulk semiconductor in our DFT code (4 atoms): 3 s on 16 vCPUs (AMD EPYC).", "r²SCAN single points of the bulk references in our DFT code, 5 runs (2 to 4 atoms): 3 to 8 s each on 8 vCPUs (AMD EPYC, Intel Xeon).", "r²SCAN single points of the bulk references in our DFT code (2 atoms): 5 s on 16 vCPUs (AMD EPYC)."]}